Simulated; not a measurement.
{"formula": "Ca2LaCu2GaO7", "space_group": "Ima2", "property": "band gap", "method": {"name": "HSE06, without phonons or spin–orbit coupling", "program": "dft", "known_error": "In our tests on nine magnetic oxides of copper, HSE06's gap was always wider than the measured one, by 1.4 eV on average."}, "notes": ["Excitations within a partly filled d shell can absorb light far below this gap.", "Coordinates of k are in the reciprocal axes of the conventional cell.", "The remaining notes are on the crystal's structure and ground state.", "r²SCAN can choose the wrong magnetic order, or give one to a crystal that really has none."], "structure": {"cell": {"a": 22.078, "b": 5.557, "c": 5.405}, "sites": [["Ca", "8c", 0.1546, 0.0381, 0], ["La", "4a", 0, 0, 0.0222], ["Cu", "8c", 0.0818, 0.5033, 0.0212], ["Ga", "4b", 0.25, 0.5717, 0.9815], ["O", "4b", 0.25, 0.6182, 0.6313], ["O", "8c", 0.0709, 0.2438, 0.2679], ["O", "8c", 0.0758, 0.7444, 0.2776], ["O", "8c", 0.1793, 0.0685, 0.5723]], "relaxed_in": "r²SCAN", "starting_structure": "a calculated one from the Alexandria database"}, "values": {"band_gap_eV": 2.72, "gap_type": "indirect", "valence_top_at": "zone-boundary point k = (0.5, 0.5, 0)", "conduction_bottom_at": "zone-boundary point k = (0, 0.5, 0.5)", "least_direct_gap_eV": 3.01, "least_direct_gap_at": "zone-boundary point k = (0, 0.5, 0.5)", "sizes_of_the_largest_moments_within_atomic_spheres_μB": {"Cu": 0.69}}, "ground_state": {"method": "r²SCAN", "program": "dft", "energy_above_hull_meV_per_atom": 47, "band_gap_eV": 0.46, "magnetic_order": "antiferromagnetic"}, "notes_on_the_results": {"notes": ["The remaining notes are on the crystal's structure and ground state.", "Another structure of this formula, one from the Materials Project in space group P1, lies 8 meV per atom below the crystal."]}, "run_times": {"this_property": ["HSE06 single point with band energies (26 atoms, 25 k-points, bands at 5 k-points, spin-polarised): 4.0 min on 16 vCPUs (Intel Xeon)."]}}